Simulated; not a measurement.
{"formula": "CsNaAg2Cl4", "space_group": "I222", "property": "spin–orbit splittings at the band edges", "method": {"name": "r²SCAN with spin–orbit coupling", "program": "dft", "known_error": "In our tests on 11 semiconductors with no atom heavier than tellurium, r²SCAN's split-off energies were typically 5% under the measured ones (in Carrier and Wei, arXiv:cond-mat/0403409), while its gaps are usually too narrow, and its spin splittings have had only one test against measurement (Sakano et al., arXiv:1205.3005)."}, "notes": ["The bands, and so the gap, were made self-consistent with spin–orbit coupling, with no atom moved.", "Coordinates of k are in the reciprocal axes of the conventional cell.", "The remaining notes are on the crystal's structure and ground state.", "r²SCAN+rVV10 puts Cu's and Ag's filled d levels too high, so such a compound's gap is typically 1 to 2 eV too narrow, and can close."], "structure": {"cell": {"a": 7.087, "b": 7.644, "c": 8.439}, "sites": [["Cs", "2a", 0, 0, 0], ["Na", "2c", 0, 0, 0.5], ["Ag", "4j", 0, 0.5, 0.175], ["Cl", "8k", 0.2301, 0.1905, 0.3197]], "relaxed_in": "r²SCAN+rVV10", "starting_structure": "a calculated one from the Alexandria database"}, "values": {"r²SCAN_gap_without_the_coupling_eV": 2.4, "r²SCAN_gap_with_the_coupling_eV": 2.39, "valence_top_at": "zone-boundary point k = (0, 0, 1)", "conduction_bottom_at": "Γ", "valence_spin_splitting_meV": 0, "valence_spin_splitting_coefficient_α_eV_Å": 0.07, "conduction_spin_splitting_meV": 0, "conduction_spin_splitting_coefficient_α_eV_Å": "under 0.05"}, "ground_state": {"method": "r²SCAN+rVV10", "program": "dft", "energy_above_hull_meV_per_atom": 65, "magnetic_order": "none"}, "notes_on_the_results": {"notes": ["Without the coupling, neither edge is a threefold level that lies clear of the other bands, so no split-off energy is given.", "Spins at the valence edge: the band's two branches lie within 1 meV of each other. Near the zone-boundary point k = (0, 0, 1) they part by 2αk, with a linear coefficient α of 0.07 eV Å along [0 1 0] and under 0.05 across it. The spins point towards the point or away from it, in a radial pattern, one way where k lies along [0 1 0] and the other way where it lies across that. Their component along any one axis makes up at most 86% of their squared length, with each direction of k weighted by its splitting squared. Rashba's pattern makes up 0% of the spins' squared length, with the same weights.", "Spins at the conduction edge: the band's two branches lie within 1 meV of each other. Near Γ they have no splitting that is linear in k, or one with a coefficient under 0.05 eV Å. The fit gives about 0.009, which is too small to be resolved here."]}, "run_times": {"this_property": ["r²SCAN single point, 2 runs (8 atoms): 12 s (45 k-points) and 22 s (192 k-points) on 4 vCPUs (Intel Xeon).", "r²SCAN single point with band energies, 2 runs (8 atoms, 45 k-points): 17 s (bands at 16 k-points) and 18 s (bands at 51 k-points) on 4 vCPUs (Intel Xeon).", "r²SCAN+SOC single point with band energies (8 atoms, 45 k-points, with a search for the band edges over many further k-points): 30 s on 16 vCPUs (Intel Xeon).", "Together these used 13 vCPU-minutes."]}}